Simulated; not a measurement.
{"formula": "Ti4CoGa3", "space_group": "P4/mmm", "property": "altermagnetism and spin splitting", "method": {"name": "r²SCAN", "program": "dft", "known_error": "Its classing of a given order agreed with a second analysis for all 137 antiferromagnets in our tests, so it is as sure as the calculated order and structure."}, "notes": ["The remaining notes are on the crystal's structure and ground state.", "r²SCAN puts the magnetic metals Cr, Fe and Co too low in energy beside many of their compounds, so one that has been made can seem unstable, most of all where that element is among its competing phases.", "r²SCAN can give a metal moments that are too large, or that the real one lacks, and can choose the wrong order."], "caution": "The crystal's structure or ground state is in some doubt; see the notes after the results.", "values": {"is_altermagnet": false, "largest_spin_moment_within_a_sphere_μB": 1.22}, "structure": {"cell": {"a": 2.827, "c": 14.941}, "sites": [["Ti", "2g", 0, 0, 0.1075], ["Ti", "2g", 0, 0, 0.3684], ["Co", "1c", 0.5, 0.5, 0], ["Ga", "1d", 0.5, 0.5, 0.5], ["Ga", "2h", 0.5, 0.5, 0.239]], "relaxed_in": "r²SCAN", "starting_structure": "a calculated one from the Alexandria database"}, "ground_state": {"method": "r²SCAN", "program": "dft", "energy_above_hull_meV_per_atom": 61, "magnetic_order": "antiferromagnetic", "kind_of_order_is_decided_in_this_method": false}, "notes_on_the_results": {"notes": ["In the calculated order, spins are parallel out to 14.41 Å, and opposed in all of the Co–Co pairs at 14.94 Å and in all at 15.21 Å. The real crystal's pattern can be another.", "It isn't an altermagnet, since a translation takes one spin's atoms to the other's, which makes the two spins' bands the same at every k-point. None of the orders that were searched is one.", "The remaining notes are on the crystal's structure and ground state.", "The magnetic order is undecided, since the lowest states are too close to rank with confidence."]}}